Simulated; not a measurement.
{"formula": "CoNi2Rh", "space_group": "I4/mmm", "property": "Bader charges", "method": {"name": "r²SCAN, with Bader's analysis of the density", "program": "our DFT code", "known_error": "In our tests on over 100 crystals, our DFT code's and VASP's mean charges of an element differed by 0.01 e in the median, and by about 0.3 e at most, in perchlorates, where our DFT code's match a calculation with all the electrons."}, "notes": ["A Bader charge is not an oxidation state: in a salt it's usually smaller, and in an alloy it also counts how the atoms share the space.", "Our own script averages the atoms' charges, and gives any maximum of the density on a bond between two like atoms of a non-metal or metalloid to those atoms.", "Electrons between the atoms, as in an electride, count as an atom's unless the density has a maximum there.", "The remaining notes are on the crystal's structure and ground state.", "r²SCAN puts the magnetic metals Cr, Fe and Co too low in energy beside many of their compounds, so one that has been made can seem unstable, most of all where that element is among its competing phases.", "r²SCAN can give a metal moments that are too large, or that the real one lacks, and can choose the wrong order."], "caution": "The crystal's structure or ground state is in some doubt; see the notes after the results.", "values": {"mean_charges_e": {"Co": 0.33, "Ni": 0.03, "Rh": -0.39}, "mean_basin_volumes_Å3": {"Co": 10.3, "Ni": 10.7, "Rh": 14.7}}, "structure": {"cell": {"a": 3.558, "c": 7.344}, "sites": [["Co", "2a", 0, 0, 0], ["Ni", "4d", 0, 0.5, 0.25], ["Rh", "2b", 0, 0, 0.5]], "relaxed_in": "r²SCAN", "starting_structure": "a calculated one from the Alexandria database"}, "ground_state": {"method": "r²SCAN", "program": "our DFT code", "energy_above_hull_meV_per_atom": 10, "magnetic_order": "ferromagnetic"}, "notes_on_the_results": {"notes": ["The remaining notes are on the crystal's structure and ground state.", "The ground state leaves out spin–orbit coupling, which is strong on Rh, and can change or remove the moments, and with them the order and any gap."]}, "run_times": {"this_property": ["Our DFT code, r²SCAN single point with Bader charges (4 atoms, 4,800 k-points, spin-polarised): 2.6 min on 4 vCPUs (Intel Xeon)."]}}